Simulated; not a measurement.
{"formula": "La2Sn5Ge", "space_group": "I4mm", "property": "plasma frequency and Fermi velocity", "method": {"name": "r²SCAN", "program": "The DFT code and BoltzTraP2 26.3.1", "known_error": "In our tests on 28 metals, its plasma frequencies missed the measured ones by 13% in the median and were mostly too high, most of all in the magnets Fe and FeSn, at 1.7 and 2.6 times the measured."}, "notes": ["BoltzTraP2 interpolated the bands from 572 irreducible k-points. The sums over the Fermi surface are at 300 K, without spin–orbit coupling. The plasma frequency is Drude's, unscreened. All electrons are taken to have one mean free path λ, which isn't calculated. Correlations that make electrons heavier are left out.", "The remaining notes are on the crystal's structure and ground state.", "r²SCAN puts grey tin, the reference for Sn, about 0.1 eV per atom too far below white tin, the metal (against the real difference in Mehl et al., arXiv:2010.07168). So a metal's formation energy can be about 0.1 eV too high for each Sn atom, as our fit to measured intermetallics also finds, with a wide scatter. That changes its energy above the hull only where elemental Sn is a competing phase."], "values": {"plasma_frequency_eV": 3.47, "rms_fermi_velocity_1e5_m_per_s": 5.15, "resistivity_times_mean_free_path_1e-16_ohm_m2": 23.8, "lowest_plasma_frequency_eV": 2.83, "highest_plasma_frequency_eV": 3.75, "resistivity_times_mean_free_path_along_best_axis_1e-16_ohm_m2": 21.1, "resistivity_times_mean_free_path_along_worst_axis_1e-16_ohm_m2": 32.3}, "structure": {"cell": {"a": 6.66, "c": 9.773}, "sites": [["La", "4b", 0, 0.5, 0], ["Sn", "2a", 0, 0, -0.0026], ["Sn", "8c", 0.2409, 0.2409, 0.7502], ["Ge", "2a", 0, 0, 0.5441]], "relaxed_in": "r²SCAN", "starting_structure": "a calculated one from the Alexandria database"}, "ground_state": {"method": "r²SCAN", "program": "dft", "energy_above_hull_meV_per_atom": 39, "magnetic_order": "none"}, "notes_on_the_results": {"notes": ["The plasma frequency is 3.75 eV in the ab plane and 2.83 along c, with a root mean square of 3.47. On their own k-mesh, these sums have 0.47 states per eV and atom at the Fermi level.", "The resistivity times λ is 21.1 × 10⁻¹⁶ Ω m² in the ab plane and 32.3 along c, with a harmonic mean of 23.8."]}, "run_times": {"this_property": ["r²SCAN single point with band energies, 2 runs (8 atoms, 200 k-points): 22 s (bands at 40 k-points) and 31 s (bands at 102 k-points) on 4 vCPUs (AMD EPYC).", "r²SCAN single point with band energies, 5 runs (8 atoms, 200 k-points): from 24 s to 33 s (both of those: bands at 320 k-points) on 16 vCPUs (AMD EPYC), summing to 2.2 min.", "BoltzTraP2, band interpolation and Boltzmann transport, 4 runs (8 atoms): from 8 s (6 bands, 244 irreducible k-points) to 11 s (6 bands, 102 irreducible k-points) on 4 vCPUs (Intel Xeon), summing to 38 s.", "Together these used 41 vCPU-minutes."]}}